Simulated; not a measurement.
{"formula": "InAlP2", "space_group": "I-42d", "property": "point defect", "of": {"defect": "Al on In's site"}, "method": {"name": "r²SCAN supercell at one k-point, searched from several starting structures in PBEsol, corrected for its size, and set against HSE06's band edges", "program": "VASP 6.6.1, with our DFT code for the band edges and the permittivity, and pydefect 0.10.1 for the correction", "known_error": "This sort of defect wasn't checked systematically, but donors' levels deeper than 0.1 eV were 0.4 eV from measured ones on average, and anion vacancies' 0.6 eV; formation energies were 0.5 eV off for Schottky and Frenkel pairs, nearly all in halides, and a like calculation of neutral oxygen vacancies was 0.8 eV off."}, "notes": ["Charges from +2 to −2 were calculated, in a supercell of 48 atoms whose images lie 10.6 Å apart. There, at one mean-value k-point, away from Γ, VASP relaxed 14 defect structures with PBEsol, and then, with r²SCAN, the best at each charge that the defect held. A relaxation stops, often at its first step in the second functional, once it is predicted to gain under 4 meV more in the first or 8 meV in the second, and that gain is counted. One that runs out of steps may have up to 50 meV left. The size correction (after Kumagai and Oba) uses a static permittivity of 10.9 to 11.1 by axis.", "An electron that might trap itself beside it wasn't sought. Only the nearest neighbours are listed, so longer bonds may be left out.", "The remaining notes are on the crystal's structure and ground state.", "The gap in r²SCAN is typically 20 to 30% too narrow, by our tests."], "caution": "Some of these results are doubtful; see the notes after them.", "values": {"host_band_gap_eV": 2.36, "stable_charges": [0], "transition_levels": [], "formation_energy_with_fermi_level_at_valence_band_top_eV": {"0": 0.1}, "formation_energy_with_fermi_level_in_mid_gap_eV": 0.1, "growth_for_these_energies": {"favours_the_defect": "most", "chemical_potentials_from_elements_at_0_K_eV": {"Al": -1.49, "In": -0.76}, "in_equilibrium_with": ["solid AlP from the Materials Project"]}}, "structure": {"cell": {"a": 5.691, "c": 11.327}, "sites": [["In", "4a", 0, 0, 0], ["Al", "4b", 0, 0, 0.5], ["P", "8d", 0.2773, 0.25, 0.125]], "relaxed_in": "r²SCAN", "starting_structure": "a calculated one from the Alexandria database"}, "ground_state": {"method": "r²SCAN", "program": "our DFT code", "energy_above_hull_meV_per_atom": 0, "magnetic_order": "none"}, "notes_on_the_results": {"notes": ["Aligned by the mean electrostatic potential, HSE06's valence-band top lies 0.28 eV below r²SCAN's, and its conduction-band bottom 0.07 eV above r²SCAN's, whose gap is 2.00 eV with the supercell's settings. Unless it is said below, a deep level stays put while those edges move, so its depth changes by that edge's shift.", "The defect is neutral at every Fermi level, with no level in the gap.", "At a charge of 0, it has 4 P at 2.41 Å, where In had 4 P at 2.55 Å.", "With the Fermi level at the valence-band top, the formation energy is 1.34 eV at a charge of +2. By these runs that charge is never stable, and in a larger cell the defect may not keep it."]}, "run_times": {"this_property": ["Our DFT code, r²SCAN single point (8 atoms, 75 k-points): 5 s on 4 vCPUs (AMD EPYC).", "Our DFT code, HSE06 single point with band energies (8 atoms, 75 k-points, bands at 3 k-points): 38 s on 16 vCPUs (AMD EPYC).", "Our DFT code, r²SCAN single point with band energies (8 atoms, 5×5×5 k-mesh, bands at 4 k-points): 6 s on 4 vCPUs (AMD EPYC).", "Our DFT code, r²SCAN DFPT Γ-point phonons, permittivity and Born charges with their ground state (8 atoms, 75 k-points, 7×7×7 k-mesh for the density and further k-points of its own for the field's response): 26 s on 16 vCPUs (AMD EPYC).", "pydefect, finite-size charge corrections, 13 runs: 2 s each on 4 vCPUs (AMD EPYC), summing to 26 s.", "Its runs, timed or not, include those on the perfect crystal, and any on an element, but not those behind its hull of competing phases."]}}